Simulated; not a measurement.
{"formula": "CsSc(SeO3)2", "space_group": "Pnma", "property": "the gap in a hybrid that is tuned to an exact condition in this crystal", "method": {"name": "an optimally tuned hybrid, starting from the crystal as relaxed in r²SCAN", "program": "Our DFT code; Quantum ESPRESSO 7.5 and the patched development version 8.0dev_s227 for the tuning; Wannier90 4.0.3", "run_in": "an optimally tuned hybrid with spin–orbit coupling", "in_general": "It is a PBE-based variant of Wing et al.'s hybrid (arXiv:2012.03278). Exact exchange has a share 1/ε∞ at long range. At short range it is tuned until removing an electron from a valence Wannier function costs its level's depth. Elements beyond Ni bring spin–orbit coupling. On 16 simple solids' measured cells, ours missed measured gaps by 0.13 eV on average, 0.4 at worst, allowing for omitted zero-point motion. Quantum ESPRESSO gives the energies, Wannier90 the function, pydefect the images' term and our DFT code the bands. Our own scripts find the share and the function's level and spread, and take spin–orbit coupling and off-mesh edges from a simpler hybrid.", "caveats": ["With r²SCAN's permittivity in place of a hybrid's, this version's gaps lay 0.1 eV under the published method's on average in 16 solids, and 0.3 eV under at most."]}, "notes": ["The crystal as relaxed in r²SCAN was calculated, with no atom moved, in a hybrid based on PBE whose share of exact exchange changes smoothly with the distance between electrons, from one value to another, and is half-way at 1.3 Å. That distance, set by a range parameter of 0.2 per bohr, is held fixed. Quantum ESPRESSO and Wannier90 tuned the share, and our DFT code gave the bands.", "The share at short range was tuned on a Wannier function of the topmost isolated valence bands (12 per formula unit), the one whose mean level was highest in a first trial. Its centre is at O, and its spread is 2.20 Å².", "This is the gap of a rigid lattice. Zero-point motion narrows MgO's by 0.5 eV and LiF's by 1.2 (Miglio et al., arXiv:2011.12765; Engel et al., arXiv:2205.04265)."], "values": {"band_gap_by_the_optimally_tuned_hybrid_in_eV": 7.05, "excess_of_the_least_direct_gap_over_the_band_gap_by_the_optimally_tuned_hybrid_in_eV": 0.04, "tuned_share_of_exact_exchange_at_short_range_in_%": 27.9, "spread_of_the_Wannier_function_that_it's_tuned_on_in_Å²": 2.2}, "structure": {"cell": {"a": 17.629, "b": 5.629, "c": 7.015}, "sites": [["Cs", "4c", 0.1064, 0.25, 0.1299], ["Sc", "4c", 0.3705, 0.25, 0.1465], ["Se", "4c", 0.0314, 0.25, 0.6091], ["Se", "4c", 0.2505, 0.25, 0.5844], ["O", "4c", 0.315, 0.25, 0.405], ["O", "4c", 0.4348, 0.25, 0.8848], ["O", "8d", 0.0524, 0.0139, 0.7518], ["O", "8d", 0.1953, 0.0164, 0.5209]], "relaxed_in": "r²SCAN", "starting_structure": "a measured one from the Crystallography Open Database"}, "notes_on_the_results": {"notes": ["At long range the share is 31.5%, the inverse of the electronic permittivity, which by perturbation theory in r²SCAN is 3.17, the mean of the principal values 2.83, 3.28 and 3.40.", "In exact theory, taking an electron out of the highest filled level costs just that level's depth. A solid's bands are too spread out to show whether a hybrid obeys this, so it is asked of the function. In a cell of 80 atoms, with 0.48 eV added for the hole's periodic images, taking the electron out cost 0.10 eV more than the depth at a share of 25%, and 0.18 eV less than the depth at a share of 33%. A straight line through those gives the tuned share, 27.9%. An error of a tenth in the images' term would move that by 1.4 points.", "Band gap in the tuned hybrid, with spin–orbit coupling: 7.05 eV, indirect, from a point near k = (0, 0.25, 0.27) to the zone-boundary point k = (0, 0.5, 0.5). The least direct gap is 7.09 eV, at the zone-boundary point k = (0, 0.5, 0.5). Without the coupling the band gap is 7.06 eV. The change that the coupling makes was found on a coarser k-mesh. Here k is in the reciprocal axes of the conventional cell."]}, "run_times": {"this_calculation": ["Our DFT code, r²SCAN DFPT permittivity and Born charges with their ground state (40 atoms, 16 k-points, further k-points of its own for the field's response): 42 s on 16 vCPUs (AMD EPYC).", "pydefect, image-charge correction: 2 s on 4 vCPUs (AMD EPYC).", "Our DFT code, PBE-based global hybrid single point with band energies (40 atoms, 12 k-points, bands at 9 k-points): 7.2 min on 32 vCPUs (AMD EPYC).", "Our DFT code, PBE-based global hybrid single point with band energies (40 atoms, 9 k-points, bands at 10 k-points): 6.5 min on 16 vCPUs (AMD EPYC).", "Our DFT code, range-separated hybrid single point (40 atoms, 12 k-points): 1.9 min on 32 vCPUs (AMD EPYC).", "Our DFT code, range-separated hybrid single point (40 atoms, 9 k-points): 3.0 min on 16 vCPUs (Intel Xeon).", "Our DFT code, r²SCAN+SOC single point with band energies (40 atoms, 12 k-points, with a search for the band edges over many further k-points): 44 s on 16 vCPUs (AMD EPYC).", "Our DFT code, PBE-based global hybrid+SOC single point with band energies (40 atoms, 9 k-points, bands at 2 k-points): 30 min on 32 vCPUs (Intel Xeon)."]}}